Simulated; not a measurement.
{"formula": "KNaBeBr4", "space_group": "P2_1/m", "property": "relaxed structure and formation energy", "method": {"name": "r²SCAN+rVV10", "program": "dft"}, "notes": ["A learned potential took the relaxation's first steps, and DFT finished it. No distortion of lower symmetry was looked for, except any that an order of spins or orbitals brings, so the crystal may be unstable against one.", "The hull is built from a list of measured and predicted phases of these elements, in the same method. Most of those were relaxed by a learned potential and then loosely by DFT, which in a few left the potential's cell as it was.", "A label such as Br1 counts that element's sites, in the structure's order.", "The formation energy is relative to bcc K, bcc Na, hcp Be and solid Br₂.", "Our list of phases has no other structure of this formula, so none was compared.", "The gap of a halide in r²SCAN+rVV10 is typically 25 to 35% too narrow, by our tests."], "structure": {"cell": {"a": 6.712, "b": 7.104, "c": 8.586, "beta": 108.2}, "sites": [["K", "2e", 0.2351, 0.25, 0.4333], ["Na", "2e", 0.2738, 0.25, 0.9474], ["Be", "2e", 0.7139, 0.25, 0.8135], ["Br", "2e", 0.9013, 0.25, 0.6439], ["Br", "2e", 0.9117, 0.25, 0.0673], ["Br", "4f", 0.4958, 0.5052, 0.2346]], "relaxed_in": "r²SCAN+rVV10", "before_relaxation": {"source": "a calculated one from the Alexandria database", "space_group": "P2_1/m", "cell": {"a": 6.909, "b": 7.328, "c": 8.818, "beta": 107.87}, "sites": [["K", "2e", 0.2358, 0.25, 0.4329], ["Na", "2e", 0.2766, 0.25, 0.9485], ["Be", "2e", 0.7208, 0.25, 0.8137], ["Br", "2e", 0.9062, 0.25, 0.6494], ["Br", "2e", 0.9139, 0.25, 0.0612], ["Br", "4f", 0.4845, 0.511, 0.232]]}}, "values": {"formation_energy_eV_per_atom": -1.59, "energy_above_hull_meV_per_atom": 3, "cohesive_energy_eV_per_atom": 3.29, "band_gap_eV": 5.08, "gap_is_direct": true, "least_direct_gap_eV": 5.08, "density_g_per_cm3": 3.34, "volume_Å3_per_atom": 27.78, "magnetic_order": "none", "dimensions_of_bonding": 3, "is_polar": false, "nearest_neighbours_Å": {"Be–Br": 2.17, "Na–Br": 2.92, "K–Br": 3.21}, "neighbours": {"K": "8 Br at 3.21 to 3.68 Å [1 more Br at 4.27 Å]", "Na": "8 Br (6 at 2.92 to 3.06 and 2 at 3.75 Å) and 2 Be at 3.49 and 3.57 Å [1 more Br at 4.08 Å]", "Be": "4 Br (1 at 2.17, 2 at 2.19 and 1 at 2.20 Å) [BeBr₄ tetrahedron, angles 105 to 112°]", "Br1": "1 Be at 2.20 Å, 1 Na at 3.00 Å and 3 K (1 at 3.29 and 2 at 3.68 Å)", "Br2": "1 Be at 2.17 Å, 3 Na (1 at 2.92 and 2 at 3.75 Å) and 1 K at 3.21 Å", "Br3": "1 Be at 2.19 Å, 2 Na at 3.05 and 3.06 Å and 2 K at 3.34 and 3.35 Å"}, "shortest_distances_of_other_pairs_Å": {"K–Be": 3.8}, "lowest_mixture_of_other_formulas": [{"formula": "K2BeBr4", "space_group": "P2_1/m", "share_of_atoms": 0.5, "formation_energy_eV_per_atom": -1.668, "structure_is_by_analogy": true}, {"formula": "Na2BeBr4", "space_group": "Pnma", "share_of_atoms": 0.5, "formation_energy_eV_per_atom": -1.518, "structure_is_by_analogy": true}], "energy_above_that_mixture_meV_per_atom": 3}, "notes_on_the_results": {"notes": ["Through its 8 Br, Na shares edges with 4 Na and 4 Be, and corners with 2 Na. Through its 4 Br, Be shares edges with 4 Na. That count leaves out K.", "No moments survive from a start with parallel spins.", "The band gap is direct, at Γ."], "on_the_method": {"known_error": "On compounds with a large volume per atom in our tests, it missed measured formation enthalpies by 0.06 eV per atom and volumes by 1.7% on average. Its competing phases and elements may have used any of our builds. Put on one zero, their energies agreed within 0.13 meV per atom in nine of ten, but about one magnetic run in fifty ended in another state."}}, "run_times": {"relaxation_and_ground_state": ["The learned potential PET-MAD, first guess at the structure, which DFT may not use (14 atoms): 12 s on 4 vCPUs (AMD EPYC).", "r²SCAN+rVV10 single point (14 atoms, 24 k-points, spin-polarised): 9 s on 4 vCPUs (AMD EPYC).", "r²SCAN+rVV10 single point (14 atoms, 96 k-points): 8 s on 16 vCPUs (Intel Xeon).", "r²SCAN+rVV10 relaxation (14 atoms, 24 k-points, 5 steps): 7 s on 16 vCPUs (AMD EPYC).", "r²SCAN+rVV10 single point with band energies (14 atoms, 24 k-points, bands at 84 k-points): 13 s on 16 vCPUs (Intel Xeon).", "r²SCAN+rVV10 single point with band energies (14 atoms, 24 k-points, bands at 15 k-points): 17 s on 4 vCPUs (Intel Xeon).", "Together these used 10 vCPU-minutes."]}}